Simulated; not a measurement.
{"formula": "TmCd2", "space_group": "P6/mmm", "property": "surface energy and work function", "of": {"face": "(0 0 0 1)", "termination": "half a plane of Tm, with 2 Cd at 1.70 Å beneath it as cut"}, "method": {"name": "r²SCAN on a slab", "program": "our DFT code", "known_error": "In our r²SCAN tests, work functions were 0.2 eV too low on average and up to 0.7 (37 faces of 16 crystals), and five elements' mean surface energies within 21% of measurement; compounds' are untested."}, "notes": ["The surface stress is rough: in our test on one face of a metal, it went from 0.8 to 1.9 N/m with the mesh and the thickness.", "The cut leaves half of one plane on each side, and a face that ends in a whole plane can have very different values.", "The cut breaks 29.2 Tm–Cd (3.29 Å), 9.7 Cd–Cd (3.41 Å) and 4.9 Tm–Tm (3.41 Å) bonds per nm², for the two new faces together.", "The slab is bare and stoichiometric. A learned potential (PET-OMat) chose its cut and starting positions, from which r²SCAN relaxed it. A reconstruction may have been missed, and no other thickness was tried.", "The remaining notes are on the crystal's structure and ground state.", "Tm is calculated as trivalent, with its 4f electrons held in the core, so their moment and levels are left out. Its PAW file is pslibrary's, regenerated with an added f projector that was set by agreement with VASP."], "structure": {"cell": {"a": 4.872, "c": 3.408}, "sites": [["Tm", "1a", 0, 0, 0], ["Cd", "2d", "1/3", "2/3", 0.5]], "relaxed_in": "r²SCAN", "starting_structure": "a measured one from the Crystallography Open Database", "slab": {"atoms": 30, "thickness_A": 17.0, "surface_cell": {"a": 4.87, "b": 8.44, "gamma": 90.0}}}, "values": {"surface_energy_J_per_m2": 1.1, "work_function_eV": 2.93, "tensile_surface_stress_averaged_over_directions_N_per_m": 0.0, "outer_atoms_move_out_from_slab_middle_A": {"Tm": -0.34}}, "ground_state": {"method": "r²SCAN", "program": "our DFT code", "energy_above_hull_meV_per_atom": 0, "magnetic_order_without_4f_moments": "none"}, "notes_on_the_results": {"notes": ["Another cut of this face gives 1.11 J/m², as the mean of its two sides.", "The remaining notes are on the crystal's structure and ground state.", "The crystal's relaxation began in space group P-3m1 with 3 atoms in the primitive cell, and ended within 0.03 Å of the higher symmetry of space group P6/mmm."]}, "run_times": {"this_property": ["The learned potential PET-OMat, first guess at the structure, which DFT may not use (3 atoms): 8 s on 4 vCPUs (Intel Xeon).", "The learned potential PET-OMat, screening and relaxations of candidate slabs, 3 runs (at most 112 atoms): from 22 s (1 face) to 85 s (11 faces) on 16 vCPUs (AMD EPYC), summing to 2.2 min.", "Our DFT code, r²SCAN relaxation in a fixed cell, 4 runs (cell with vacuum): from 11 s (12 atoms, 88 k-points, 4 steps) to 50 s (30 atoms, 40 k-points, 5 steps) on 16 vCPUs (AMD EPYC), summing to 1.9 min.", "Our DFT code, r²SCAN single point, 4 runs: from 19 s (12 atoms, 192 k-points, cell with vacuum) to 73 s (30 atoms, 84 k-points, cell with vacuum) on 16 vCPUs, summing to 2.5 min.", "Our DFT code, r²SCAN single point, 4 runs: from 14 s (3 atoms, 2,880 k-points) to 53 s (15 atoms, 144 k-points, cell with vacuum) on 4 vCPUs (AMD EPYC), summing to 2.7 min.", "Together these used 2.0 vCPU-hours.", "These runs were for 4 cuts of its faces together."]}}